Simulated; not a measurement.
{"formula": "SrPt4B4", "space_group": "I4/m", "property": "orbital make-up of the electronic states", "method": {"name": "r²SCAN, with Löwdin's projections of the states", "program": "our DFT code", "known_error": "In our tests on 61 crystals, our DFT code and VASP agreed within 0.05 eV on a centre and 1 point on a share nine times in ten, but another choice of orbitals often changes a share by 10 to 60% of itself, and typically moves a centre by 0.1 eV, or by 0.3 for an early metal's d and 0.7 for a metal's p."}, "notes": ["Our DFT code projects the states on free atoms' orbitals, made orthogonal by Löwdin's method, and our own script averages over energy, so counts and shares are approximate.", "A shell's centre is the mean energy of the middle 80% of its filled states, over all its element's atoms, and its marks are the means around their 10% and 90% points. Its count includes its share of the bonds, so a formally empty shell has one too.", "Energies are from the Fermi level, and states are counted down to −12 eV, or −17 for B 2p. A shell may have gaps between its marks, so its centre is a mean and needn't be a level. Weight in a distant band can pull a mark far out, and the centre too.", "Densities of states are of both spins, and are converged to about 5%, except beside narrow peaks and in dips. Those at the Fermi level are averaged over about 0.1 eV, so beside a steep edge they take in its tail.", "The rest of the states lies in shells that aren't named, such as most elements' outer s, or in no orbital, as between the atoms. Most metals' empty p shells aren't projected on, so their neighbours' counts and shares take in part of that weight.", "The empty d shell of Sr is projected on for the shares, and not for the counts.", "The d shell of Sr is wide enough to take in part of the neighbours' states, so its weight at the Fermi level can be too high.", "These states are calculated without spin–orbit coupling, which would split Pt 5d."], "structure": {"cell": {"a": 8.419, "c": 3.508}, "sites": [["Sr", "2a", 0, 0, 0], ["Pt", "8h", 0.1694, 0.4197, 0], ["B", "8h", 0.2273, 0.6753, 0]], "relaxed_in": "r²SCAN", "starting_structure": "a calculated one from the Alexandria database"}, "values": {"filled_shells": {"Pt 5d": {"electrons_per_atom": 8.8, "centre_eV": -4.76, "lower_mark_eV": -7.7, "upper_mark_eV": -2.4}, "B 2p": {"electrons_per_atom": 2.5, "centre_eV": -5.07, "lower_mark_eV": -9.0, "upper_mark_eV": -1.1}}, "states_at_the_fermi_level_per_eV_per_atom": 0.21, "mean_states_per_eV_per_atom_in_ranges_from_the_fermi_level": {"−1.5 to 0 eV": 0.28, "−0.3 to 0 eV": 0.21, "0 to 0.3 eV": 0.21, "0 to 1.5 eV": 0.28}, "shares_at_the_fermi_level_percent": {"B 2p": 37, "Pt 5d": 36, "Sr 4d": 9, "the rest": 18}, "states_at_the_fermi_level_per_eV_per_atom_of_its_element": {"Sr 4d": 0.18, "Pt 5d": 0.17, "B 2p": 0.17}}, "ground_state": {"method": "r²SCAN", "program": "our DFT code", "energy_above_hull_meV_per_atom": 85, "magnetic_order": "none"}, "notes_on_the_results": {"notes": ["Within 1.5 eV of the Fermi level the density of states, per eV and atom and averaged over about 0.1 eV, is highest (0.38) at +0.65 eV. Within 1.5 eV of the Fermi level it is lowest (0.20) at −0.10 eV."]}, "run_times": {"this_property": ["Our DFT code, r²SCAN single point with density of states, 2 runs (9 atoms, 11×11×11 k-mesh, 20×20×20 k-mesh for the density of states): 41 to 42 s each on 16 vCPUs (AMD EPYC).", "Of these, the runs added for the analysis of the shells (methods run: r²SCAN) used 11 vCPU-minutes.", "Of these, the runs added for the analysis of the Fermi level (methods run: r²SCAN) used 11 vCPU-minutes.", "A calculation may also rest on runs that weren't added for it."]}}